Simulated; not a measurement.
{"formula": "MgSnN2", "space_group": "Pna2_1", "property": "point defect", "of": {"defect": "Mg vacancy"}, "method": {"name": "HSE06 supercell at one k-point, with the atoms held where r²SCAN left them after a search in PBEsol, and corrected for its size", "program": "VASP 6.6.1, with our DFT code for the band gap and the permittivities, and pydefect 0.10.1 for the correction", "known_error": "This sort of defect wasn't checked systematically, but donors' levels deeper than 0.1 eV were 0.3 eV from measured ones on average, and anion vacancies' 0.5 eV."}, "notes": ["Charges from +4 to −2 were calculated, in a supercell of 64 atoms whose images lie 10.6 Å apart. There, at one mean-value k-point, away from Γ, VASP relaxed 52 defect structures with PBEsol, and then, with r²SCAN, the best at each charge that the defect held. A relaxation stops, often at its first step in the second functional, once it is predicted to gain under 4 meV more in the first or 8 meV in the second, and that gain is counted. One that runs out of steps may have up to 50 meV left. The size correction (after Kumagai and Oba) uses a static permittivity of 8.8 to 10.4 by axis.", "At a charge of 0 or above, the vacancy's holes can bond the anions around it in many ways. So further starting structures brought those anions together, or moved one towards the empty site. The most promising new structures, if any, were also relaxed in r²SCAN, and count where it finds them clearly lower. A still lower one isn't ruled out.", "Only the nearest neighbours are listed, so longer bonds may be left out.", "The remaining notes are on the crystal's structure and ground state.", "The gap in r²SCAN is typically 20 to 30% too narrow, by our tests."], "caution": "Some of these results are doubtful; see the notes after them.", "values": {"host_band_gap_eV": 2.27, "stable_charges": null, "transition_levels": [{"charges": "+2/-1", "above_valence_band_eV": null, "below_conduction_band_eV": null}, {"charges": "-1/-2", "above_valence_band_eV": null, "below_conduction_band_eV": null}]}, "structure": {"cell": {"a": 5.913, "b": 6.878, "c": 5.477}, "sites": [["Mg", "4a", 0.0831, 0.1246, 0], ["Sn", "4a", 0.0834, 0.6257, 0.0029], ["N", "4a", 0.0788, 0.6221, 0.382], ["N", "4a", 0.0852, 0.1276, 0.3843]], "relaxed_in": "r²SCAN", "starting_structure": "a calculated one from the Materials Project"}, "ground_state": {"method": "r²SCAN", "program": "our DFT code", "energy_above_hull_meV_per_atom": 0, "magnetic_order": "none"}, "notes_on_the_results": {"notes": ["VASP then ran HSE06 on eight of the defect's structures and on the perfect cell, with the atoms held. Those are the states that were stable in r²SCAN or might become so, and the hybrid hasn't tested any other charge. The valence-band top is the perfect cell's highest level, moved by r²SCAN's step from its k-point to the true top, and the gap of 2.3 eV is HSE06's by our DFT code. These values leave out spin–orbit coupling, which hardly changes the ground state's gap.", "The study in r²SCAN has these doubts. The closed shell at a charge of 0 came out unstable beside a stable open one, from whose structure it wasn't started. So a lower form or spin of it may have been missed, and its energy and levels aren't settled. That charge may be the lowest in mid-gap, so the energy there isn't settled. A separate search, for the crystal's neutral vacancies, which our DFT code relaxed from a learned potential's guesses, found this defect lower, with a formation energy at the valence-band top of 5.89 eV at a charge of 0. So which charges are stable isn't settled, nor is any level or energy that this undercuts. With the Fermi level at the valence-band top, Sn on Mg's site and a distant vacancy of Sn together cost 3.3 eV less, so there this vacancy may turn into such a pair. The hybrid ran only on its structures, so a level beside a charge of +2, 0 and −1 isn't settled here either.", "As the Fermi level rises through the gap, the defect's charge seems to go from +2 to −1, then −2. (+2/−1) isn't settled, and came out 1.28 eV above the valence-band top and 0.99 eV below the conduction-band bottom. It takes more than one electron at once (negative U), and there the charge +1 lies 0.06 eV higher and 0 lies 0.47 eV higher. (−1/−2) isn't settled, and came out 1.38 eV above the valence-band top and 0.89 eV below the conduction-band bottom.", "Counting from the valence-band top, the study from r²SCAN's energies, in the same gap, has (+2/−1) at 1.17 eV; (−1/−2) at 1.60 eV. Not all of that study's levels are settled.", "At a charge of −2, its 4 nearest N (at first 2.10 Å away) move about 0.2 Å outwards. At a charge of −1, with one unpaired electron and 61% of the atoms' spin on one N, its 4 nearest N (at first 2.10 Å away) move about 0.2 Å outwards. At a charge of +2, one N atom nearby moves 2.2 Å, into the empty site, and then has 1 N at 1.14 Å.", "At a charge of +4, HSE06 leaves a force of 1.9 eV/Å, net of any in the perfect cell, on an atom of a localised state that misses being stable by 0.17 eV, so that state might gain up to some tenths of an eV by relaxing."]}, "run_times": {"this_property": ["Our DFT code, r²SCAN single point (16 atoms, 48 k-points): 25 s on 4 vCPUs (AMD EPYC 7R43).", "Our DFT code, HSE06 single point (16 atoms, 54 k-points): 64 s on 16 vCPUs (Intel Xeon).", "Our DFT code, r²SCAN single point with band energies (16 atoms, 108 k-points, bands at 4 k-points): 27 s on 4 vCPUs (Intel Xeon Platinum 8488C).", "Our DFT code, r²SCAN DFPT Γ-point phonons, permittivity and Born charges with their ground state (16 atoms, 72 k-points, 294-point k-mesh for the density and further k-points of its own for the field's response): 64 s on 16 vCPUs (AMD EPYC).", "pydefect, finite-size charge corrections, 61 runs: 1 to 3 s each on 4 vCPUs, summing to 2.2 min.", "Its runs, timed or not, include those on the perfect crystal, and the semilocal search for the defect's structures."]}}